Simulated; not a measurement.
{"formula": "SrIrAl2", "space_group": "Cmcm", "property": "Mössbauer parameters", "of": {"nucleus": "193Ir"}, "method": {"name": "r²SCAN", "program": "dft", "known_error": "These runs use's own PAW data, which differ from the ground state's."}, "notes": ["Spin–orbit coupling is left out, which can move the gradients at and beside Ir. In our tests it moved some heavy elements' by next to nothing, and Bi's in Bi₂Se₃ by over half."], "structure": {"cell": {"a": 4.23, "b": 11.535, "c": 7.287}, "sites": [["Sr", "4c", 0, 0.0491, 0.25], ["Ir", "4c", 0, 0.7816, 0.25], ["Al", "8f", 0, 0.3134, 0.0631]], "relaxed_in": "r²SCAN", "starting_structure": "a calculated one from the Alexandria database"}, "values": {"sites": {"Ir": {"isomer_shift_mm_per_s": 1.25, "quadrupole_splitting_mm_per_s": 3.15, "Vzz_1e21_V_per_m2": 20.4, "asymmetry": 0.07, "Vzz_axis": "along b"}}}, "ground_state": {"method": "r²SCAN", "program": "dft", "energy_above_hull_meV_per_atom": 0, "magnetic_order": "none"}, "notes_on_the_results": {"notes": ["The parameters are for atoms at rest. Velocities are for the γ ray of 73 keV. The splitting has the sign of eQVzz, for the ground level's tabulated quadrupole moment Q of +751 mb (Stone, IAEA, INDC(NDS)-0833, 2021).", "By Löwdin's projections in the DFT code, Ir's d orbitals hold 8.26 electrons, and dxy + dx²−y² − (dxz + dyz)/2 − dz² is −0.09, with z along the axis of Vzz. These counts move charge from anions to cations, so they compare only between sites with like neighbours, and to about 0.03 electron. A positive imbalance makes Vzz more positive, but uneven p orbitals, which aren't counted, often outweigh it.", "The isomer shift is against Ir metal, from the density at the nucleus by a straight line that is fitted to the measured shifts of 7 sites. So few sites make the known error itself unsure, and five of them are complex ions, which we calculated in salts of our own choice."]}, "run_times": {"this_property": ["r²SCAN single point with electric field gradients (8 atoms, 2,240 k-points): 2.2 min on 4 vCPUs (Intel Xeon).", "r²SCAN single point with electric field gradients on a coarser k-mesh as a check (8 atoms, 1,120 k-points): 57 s on 4 vCPUs (Intel Xeon).", "r²SCAN single point (8 atoms, 540 k-points): 20 s on 4 vCPUs (AMD EPYC).", "Together these used 14 vCPU-minutes."]}}